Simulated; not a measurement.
{"material": "amorphous Zr₀.₆Ca₀.₄O₁.₆ on InGaP₂", "family": "amorphous insulators on silicon, germanium and other cubic channels", "design": {"channel": "InGaP2", "host": "Zr", "guest": "Ca", "share": 0.4, "nitrogen": 0}, "what": "one cell of amorphous Zr₀.₆Ca₀.₄O₁.₆", "formula": "Ca16Zr24O64", "method": "Quenched from the melt with the learned potential PET-MAD, which also gave the vibrations, and relaxed with its cell in r²SCAN (our DFT code). The gap with vibrations is from one snapshot, so its difference from the gap at rest is noisy. A gap is at Γ. It passes over one filled level for every 20 anions, and up to as many empty ones that are spread over fewer than ten atoms. The optical permittivity is from r²SCAN in VASP.", "check_against_measurements": {"summary": "This method failed its check, against internal photoemission from one group on 12 channels and photoemission from seven groups on silicon. Between channels, a change in the insulator's conduction edge over the channel's valence edge was 0.68 eV off (root mean square), where 0.5 was allowed and predicting no change gives 0.70. A change of insulator was 0.69 eV off for electrons, against 0.64, and 0.87 for holes, against 0.92. Without silica, both were about twice as far off as predicting no change. Against internal photoemission, the conduction edges of insulators other than silica lay 0.5 eV too low on silicon, on average, and 0.5 eV too high on germanium. Barriers for holes were 0.7 eV too high on average, and Al₂O₃'s and HfO₂'s on silicon 0.9 to 2.3 eV too high. Nine of the alloy channels weren't compared, SiGe among them. The channel's gap, which the barrier for electrons subtracts, is unchecked, as are the density, the permittivity and the bonds.", "properties": {}}, "caveats": ["By our own rule, a cell is partly crystallised if its cations' strongest Bragg peak is over half a perfect crystal's. Glassy ones have 0.15 to 0.4 of it, and some lie between.", "The hybrid's gaps of these glasses can miss those of real films by about 2 eV either way. Silica's is 9.9 eV against a measured 8.9 (Afanas'ev and Stesmans, 2000)."], "quench_ps": 13.8, "partly_crystallised": false, "density_g_cm3": 4.346, "optical_permittivity_zz": 3.853, "gap_ev": {"r2scan": 4.263, "hse06": 5.33, "dielectric_dependent_pbe0": 6.18, "dielectric_dependent_pbe0_with_vibrations": 5.742}, "cations": {"Ca": {"anions_around": 6.25, "median_bond_angstrom": 2.37}, "Zr": {"anions_around": 6.0, "median_bond_angstrom": 2.115}}, "largest_force_left_ev_angstrom": 0.038, "structure_from_learned_potential": {"lattice_angstrom": [[11.36, 0.0, 0.0], [0.0, 11.36, 0.0], [0.0, 0.0, 11.36]], "sites_fractional": [["O", 0.6184, 0.9584, 0.6787], ["O", 0.2106, 0.4114, 0.6591], ["Zr", 0.0979, 0.6984, 0.105], ["O", 0.6242, 0.0989, 0.889], ["Ca", 0.3534, 0.6533, 0.2886], ["Zr", 0.2992, 0.2407, 0.7074], ["O", 0.9058, 0.9005, 0.6542], ["O", 0.2847, 0.8711, 0.0099], ["Zr", 0.8318, 0.8559, 0.2143], ["O", 0.7457, 0.8564, 0.8503], ["O", 0.959, 0.5872, 0.0685], ["Zr", 0.7907, 0.9924, 0.7512], ["Zr", 0.9219, 0.256, 0.2775], ["O", 0.3514, 0.2535, 0.0866], ["O", 0.2508, 0.7129, 0.4653], ["Zr", 0.082, 0.2954, 0.5564], ["Ca", 0.8489, 0.4953, 0.7363], ["O", 0.7552, 0.2162, 0.3272], ["Zr", 0.1248, 0.8225, 0.3801], ["O", 0.8266, 0.3608, 0.9224], ["Zr", 0.5689, 0.66, 0.1051], ["Zr", 0.5479, 0.1116, 0.7187], ["Ca", 0.8372, 0.8497, 0.4794], ["Ca", 0.3, 0.1071, 0.3894], ["O", 0.8926, 0.0754, 0.8715], ["Zr", 0.3533, 0.727, 0.9231], ["O", 0.0075, 0.7246, 0.5], ["O", 0.3972, 0.1377, 0.8415], ["Zr", 0.5537, 0.8208, 0.3927], ["O", 0.544, 0.6439, 0.3649], ["O", 0.9624, 0.4283, 0.2815], ["Zr", 0.3583, 0.9262, 0.1702], ["O", 0.8454, 0.6962, 0.3166], ["Ca", 0.7844, 0.2811, 0.536], ["O", 0.2181, 0.8043, 0.2262], ["O", 0.2637, 0.253, 0.5174], ["Zr", 0.1533, 0.4324, 0.2908], ["Ca", 0.6065, 0.073, 0.2571], ["O", 0.3798, 0.8239, 0.7729], ["O", 0.7155, 0.7675, 0.1123], ["O", 0.1314, 0.2554, 0.2902], ["Ca", 0.3617, 0.4393, 0.0217], ["Ca", 0.9903, 0.0099, 0.0295], ["O", 0.1665, 0.6297, 0.6833], ["Ca", 0.4368, 0.3482, 0.4709], ["O", 0.5, 0.2379, 0.3193], ["O", 0.632, 0.4067, 0.4356], ["Ca", 0.7834, 0.1706, 0.0074], ["O", 0.6756, 0.7481, 0.5242], ["O", 0.9587, 0.2242, 0.4481], ["O", 0.5306, 0.355, 0.9255], ["O", 0.7193, 0.1576, 0.673], ["Zr", 0.6759, 0.4123, 0.0108], ["Zr", 0.486, 0.1818, 0.9939], ["O", 0.369, 0.0513, 0.6396], ["O", 0.9371, 0.6654, 0.7843], ["O", 0.176, 0.6469, 0.9567], ["O", 0.041, 0.4264, 0.8895], ["O", 0.6209, 0.2346, 0.1055], ["Zr", 0.1847, 0.2045, 0.1117], ["O", 0.9449, 0.3386, 0.6597], ["O", 0.4437, 0.9708, 0.3352], ["O", 0.7946, 0.0044, 0.118], ["Zr", 0.1857, 0.503, 0.8181], ["Ca", 0.5809, 0.7732, 0.7192], ["O", 0.9725, 0.9016, 0.3242], ["O", 0.704, 0.9114, 0.3376], ["O", 0.2035, 0.9473, 0.4673], ["O", 0.1419, 0.1193, 0.9649], ["O", 0.7997, 0.3682, 0.1481], ["Zr", 0.2568, 0.5527, 0.5418], ["O", 0.3882, 0.6227, 0.0896], ["Ca", 0.0033, 0.2349, 0.8262], ["Ca", 0.6338, 0.9194, 0.9978], ["O", 0.1584, 0.8779, 0.7176], ["Ca", 0.2528, 0.994, 0.8549], ["O", 0.0941, 0.4678, 0.4672], ["Ca", 0.8358, 0.7094, 0.9519], ["O", 0.9793, 0.2158, 0.1075], ["O", 0.1006, 0.6169, 0.2706], ["O", 0.2402, 0.0588, 0.1991], ["Zr", 0.6379, 0.5738, 0.5129], ["O", 0.4882, 0.7955, 0.2087], ["O", 0.5766, 0.4768, 0.1569], ["Zr", 0.9393, 0.5794, 0.3972], ["O", 0.2782, 0.3491, 0.8537], ["O", 0.6814, 0.5783, 0.9714], ["O", 0.1323, 0.1806, 0.6928], ["O", 0.1504, 0.4038, 0.1085], ["Zr", 0.0322, 0.7633, 0.6804], ["O", 0.9738, 0.8205, 0.0808], ["O", 0.4848, 0.0263, 0.0883], ["Ca", 0.4937, 0.4555, 0.7511], ["O", 0.4571, 0.8194, 0.5397], ["O", 0.5255, 0.7551, 0.9565], ["Zr", 0.9632, 0.4175, 0.0505], ["O", 0.4301, 0.528, 0.5704], ["O", 0.3584, 0.5639, 0.8462], ["O", 0.8216, 0.5225, 0.513], ["Zr", 0.3138, 0.8876, 0.6083], ["O", 0.3063, 0.4766, 0.3645], ["O", 0.6498, 0.5574, 0.689], ["Zr", 0.6304, 0.3391, 0.27], ["O", 0.4765, 0.2734, 0.6564]]}, "structure_after_r2scan": {"lattice_angstrom": [[11.061, 0.147, -0.012], [0.147, 11.56, 0.154], [-0.012, 0.154, 11.521]], "sites_fractional": [["O", 0.6222, 0.9612, 0.6803], ["O", 0.2137, 0.4145, 0.6586], ["Zr", 0.1066, 0.6974, 0.1001], ["O", 0.628, 0.0968, 0.8912], ["Ca", 0.346, 0.6465, 0.2813], ["Zr", 0.3015, 0.248, 0.7137], ["O", 0.9049, 0.9, 0.6488], ["O", 0.2681, 0.8682, 0.0075], ["Zr", 0.8293, 0.8498, 0.2119], ["O", 0.7485, 0.8553, 0.8504], ["O", 0.9638, 0.5864, 0.0662], ["Zr", 0.7988, 0.9916, 0.755], ["Zr", 0.9238, 0.2623, 0.2803], ["O", 0.3537, 0.2546, 0.0879], ["O", 0.2494, 0.7033, 0.4493], ["Zr", 0.083, 0.3014, 0.5615], ["Ca", 0.8493, 0.5013, 0.7318], ["O", 0.7568, 0.2135, 0.3285], ["Zr", 0.1258, 0.8279, 0.3816], ["O", 0.8286, 0.3526, 0.9318], ["Zr", 0.5657, 0.6582, 0.1012], ["Zr", 0.5516, 0.1122, 0.7232], ["Ca", 0.8304, 0.8483, 0.478], ["Ca", 0.2905, 0.1108, 0.3837], ["O", 0.9023, 0.0669, 0.8772], ["Zr", 0.3471, 0.7298, 0.9178], ["O", 0.0076, 0.7257, 0.4987], ["O", 0.3955, 0.1416, 0.8443], ["Zr", 0.5436, 0.8169, 0.3885], ["O", 0.5361, 0.6431, 0.3672], ["O", 0.9652, 0.4313, 0.2876], ["Zr", 0.352, 0.9241, 0.167], ["O", 0.8482, 0.6946, 0.3147], ["Ca", 0.7834, 0.2806, 0.5391], ["O", 0.2112, 0.808, 0.2263], ["O", 0.2627, 0.2513, 0.5207], ["Zr", 0.1586, 0.4284, 0.2913], ["Ca", 0.6058, 0.0716, 0.2545], ["O", 0.3858, 0.8336, 0.7762], ["O", 0.7129, 0.7637, 0.1101], ["O", 0.1373, 0.2535, 0.2898], ["Ca", 0.3628, 0.4412, 0.0239], ["Ca", 0.0045, 0.0045, 0.0421], ["O", 0.1739, 0.6328, 0.6765], ["Ca", 0.4388, 0.3419, 0.4752], ["O", 0.4982, 0.2346, 0.3239], ["O", 0.633, 0.407, 0.4311], ["Ca", 0.7875, 0.1623, 0.0097], ["O", 0.6702, 0.7429, 0.5208], ["O", 0.9633, 0.2344, 0.452], ["O", 0.534, 0.3529, 0.9262], ["O", 0.7279, 0.1536, 0.6769], ["Zr", 0.6763, 0.4097, 0.0165], ["Zr", 0.4871, 0.1831, 0.9937], ["O", 0.3729, 0.0591, 0.6461], ["O", 0.9386, 0.6668, 0.7786], ["O", 0.1701, 0.6497, 0.9445], ["O", 0.0404, 0.4309, 0.888], ["O", 0.6231, 0.2325, 0.1076], ["Zr", 0.1831, 0.2065, 0.1117], ["O", 0.94, 0.3413, 0.6624], ["O", 0.4351, 0.9681, 0.3267], ["O", 0.7911, 0.9991, 0.1193], ["Zr", 0.187, 0.509, 0.8145], ["Ca", 0.5882, 0.7758, 0.7143], ["O", 0.9667, 0.9006, 0.3236], ["O", 0.6953, 0.9038, 0.3332], ["O", 0.2031, 0.9465, 0.4709], ["O", 0.1428, 0.1266, 0.9664], ["O", 0.799, 0.3744, 0.1571], ["Zr", 0.2598, 0.5531, 0.5368], ["O", 0.3763, 0.6264, 0.0844], ["Ca", 0.9971, 0.2382, 0.8305], ["Ca", 0.6309, 0.9162, 0.9943], ["O", 0.1577, 0.8787, 0.7202], ["Ca", 0.247, 0.0018, 0.854], ["O", 0.0983, 0.4699, 0.4667], ["Ca", 0.8384, 0.7071, 0.9513], ["O", 0.9787, 0.2163, 0.1141], ["O", 0.1188, 0.605, 0.2553], ["O", 0.2279, 0.0555, 0.1967], ["Zr", 0.6294, 0.5715, 0.512], ["O", 0.4801, 0.7904, 0.2065], ["O", 0.5646, 0.4734, 0.1545], ["Zr", 0.9412, 0.5783, 0.4006], ["O", 0.2845, 0.3585, 0.8545], ["O", 0.6836, 0.5746, 0.976], ["O", 0.1344, 0.1865, 0.7021], ["O", 0.1516, 0.4, 0.1087], ["Zr", 0.0346, 0.7644, 0.6764], ["O", 0.9736, 0.8165, 0.0827], ["O", 0.4794, 0.025, 0.0841], ["Ca", 0.4963, 0.4555, 0.7537], ["O", 0.4501, 0.8232, 0.5392], ["O", 0.5226, 0.7546, 0.9576], ["Zr", 0.967, 0.421, 0.0497], ["O", 0.438, 0.5234, 0.5681], ["O", 0.3621, 0.5697, 0.8449], ["O", 0.8217, 0.5238, 0.5119], ["Zr", 0.3166, 0.9021, 0.6166], ["O", 0.3131, 0.4698, 0.3666], ["O", 0.6514, 0.5572, 0.6883], ["Zr", 0.627, 0.3368, 0.2713], ["O", 0.4825, 0.2753, 0.661]]}, "run_times": ["r²SCAN and HSE06 on the channel's crystal in our DFT code (8 atoms): 85 s on 16 vCPUs (Intel Xeon).", "melt, quench and vibrations of the glass with PET-MAD, 6 runs (104 atoms): 931 to 984 s each on 4 vCPUs (Intel Xeon).", "r²SCAN relaxation of the glass in our DFT code, 6 runs (104 atoms): 106 to 472 s each on 16 vCPUs (AMD EPYC, Intel Xeon).", "levels of the glass in our DFT code, once with HSE06 and twice with dielectric-dependent PBE0, 6 runs (104 atoms): 231 to 384 s each on 16 vCPUs (AMD EPYC).", "melt and quench of the insulator on the channel with PET-MAD, 10 runs (230 atoms): 669 to 1,223 s each on 16 vCPUs (AMD EPYC, Intel Xeon).", "r²SCAN relaxation of the stack in our DFT code, 10 runs (230 atoms): 146 to 464 s each on 16 vCPUs (AMD EPYC, Intel Xeon)."]}